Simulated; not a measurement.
{"formula": "CrZr6I12", "space_group": "R-3", "property": "Bader charges", "method": {"name": "r²SCAN+rVV10, with Bader's analysis of the density", "program": "our DFT code", "known_error": "In our tests on over 100 crystals, our DFT code's and VASP's mean charges of an element differed by 0.01 e in the median, and by about 0.3 e at most, in perchlorates, where our DFT code's match a calculation with all the electrons."}, "notes": ["Sites are numbered by element in the order of the structure's list, and are given only where an element's atoms differ by 0.05 e or more.", "A Bader charge is not an oxidation state: in a salt it's usually smaller, and in an alloy it also counts how the atoms share the space.", "Our own script averages the atoms' charges, and gives any maximum of the density on a bond between two like atoms of a non-metal or metalloid to those atoms.", "The values leave out spin–orbit coupling.", "The remaining notes are on the crystal's structure and ground state.", "r²SCAN puts the magnetic metals Cr, Fe and Co too low in energy beside many of their compounds, so this crystal's energy above the hull may be too high."], "caution": "The crystal's structure or ground state is in some doubt; see the notes after the results.", "values": {"mean_charges_e": {"Cr": -1.68, "Zr": 1.48, "I": -0.6}, "charges_of_unlike_sites_e": {"I1": -0.63, "I2": -0.57}, "mean_basin_volumes_Å3": {"Cr": 21.5, "Zr": 16.4, "I": 43.8}}, "structure": {"cell": {"a": 14.855, "c": 10.134}, "sites": [["Cr", "3a", 0, 0, 0], ["Zr", "18f", 0.0434, 0.151, 0.8578], ["I", "18f", 0.0241, 0.5874, 0.6652], ["I", "18f", 0.0516, 0.1789, 0.3289]], "relaxed_in": "r²SCAN+rVV10", "starting_structure": "a calculated one from the Materials Cloud three-dimensional crystals database, as copied in the data set Massive Atomic Diversity"}, "ground_state": {"method": "r²SCAN+rVV10", "program": "our DFT code", "energy_above_hull_meV_per_atom": 1, "magnetic_order": "none"}, "notes_on_the_results": {"notes": ["The remaining notes are on the crystal's structure and ground state.", "At its size, the gap in r²SCAN+rVV10 is typically 20 to 40% too narrow, by our tests, and can be under half the real one."]}, "run_times": {"this_property": ["Our DFT code, r²SCAN+rVV10 single point with Bader charges (19 atoms, 4×4×4 k-mesh): 22 s on 16 vCPUs (AMD EPYC)."]}}